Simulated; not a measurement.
{"formula": "BaSr8As6", "space_group": "R-3", "property": "effective masses", "method": {"name": "r²SCAN+rVV10 without spin–orbit coupling or phonons, as the bare bands' conductivity masses, averaged over each edge's carriers at 300 K", "program": "The DFT code and BoltzTraP2 26.3.1", "known_error": "In our tests against HSE06 with spin–orbit coupling, r²SCAN's mean masses were 8% off for the electrons of 12 semiconductors and 13% off for the holes of nine, which were mostly too light."}, "notes": ["A carrier's mass is the harmonic mean over directions.", "The distance to the next band is the least at one k-point, among the states within 0.1 eV of the edge.", "Coordinates of k are in the reciprocal axes of the conventional cell."], "caution": "The crystal's structure or ground state is in some doubt; see the notes after the results.", "values": {"electron_mass_mₑ": 0.56, "electron_masses_by_direction_mₑ": {"in the ab plane": 0.59, "along c": 0.52}, "electron_density_of_states_mass_mₑ": 0.85, "effective_density_of_conduction_states_at_300_K_per_cm3": 2e+19, "conduction_bottom_at": "near k = (0, 0, 1)", "distance_to_the_next_conduction_band_eV": 0.18, "hole_mass_mₑ": 0.5, "hole_masses_by_direction_mₑ": {"in the ab plane": 1.8, "along c": 0.2}, "hole_density_of_states_mass_mₑ": 0.81, "effective_density_of_valence_states_at_300_K_per_cm3": 1.8e+19, "valence_top_at": "Γ", "distance_to_the_next_valence_band_eV": 0.48}, "structure": {"cell": {"a": 9.054, "c": 20.984}, "sites": [["Ba", "3a", 0, 0, 0], ["Sr", "6c", 0, 0, 0.3328], ["Sr", "18f", 0.001, 0.3357, 0.774], ["As", "18f", 0.001, 0.3386, 0.9258]], "relaxed_in": "r²SCAN+rVV10", "starting_structure": "a calculated one from the Alexandria database"}, "ground_state": {"method": "r²SCAN+rVV10", "program": "dft", "energy_above_hull_meV_per_atom": 24, "magnetic_order": "none"}, "notes_on_the_results": {"notes": ["The remaining notes are on the crystal's structure and ground state.", "At its size, the gap in r²SCAN+rVV10 is typically 20 to 40% too narrow, by our tests, and can be under half the real one."]}, "run_times": {"this_property": ["r²SCAN+rVV10 single point with band energies, 6 runs (15 atoms, 3×3×3 k-mesh): from 13 s (bands at 23 k-points) to 40 s (bands at 251 k-points) on 16 vCPUs (AMD EPYC), summing to 2.7 min.", "BoltzTraP2, band interpolation and Boltzmann transport (15 atoms, 4 bands, 686 irreducible k-points): 13 s on 4 vCPUs (AMD EPYC).", "Together these used 44 vCPU-minutes."]}}